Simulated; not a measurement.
{"formula": "BiSF", "space_group": "Pnma", "property": "lattice thermal conductivity", "of": {"temperature_K": 300}, "method": {"name": "the phonons' Boltzmann equation with three-phonon, four-phonon and isotope scattering, and wave-like tunnelling between branches, on forces from r²SCAN+rVV10", "program": "The DFT code, phono3py 4.13 and FourPhonon 1.3, with our own scripts for the force constants", "known_error": "Our test against measurement left out runs that failed such a check."}, "notes": ["The crystal is taken as perfectly ordered, and any mixing of its elements on one kind of site, as in a solid solution, would usually lower the conductivity, and greatly if their masses differ widely.", "Wavevectors q are in the reciprocal axes of the conventional cell.", "The vibrations are calculated without spin–orbit coupling, which can shift them with such heavy atoms.", "The remaining notes are on the crystal's structure and ground state.", "Without spin–orbit coupling, the gap in r²SCAN+rVV10 of a compound of Pb, Bi or Po can be far wider than the real one, as it is in PbTe and Bi₂Te₃.", "With spin–orbit coupling a gap in r²SCAN+rVV10 is usually too narrow, so it needn't be nearer the real one than the gap without."], "caution": "Some of these results are doubtful; see the notes after them.", "values": {"conductivity_W_per_m_K": null}, "structure": {"cell": {"a": 6.697, "b": 3.915, "c": 8.539}, "sites": [["Bi", "4c", 0.244, 0.25, 0.0888], ["S", "4c", 0.0314, 0.25, 0.8259], ["F", "4c", 0.1333, 0.25, 0.4541]], "relaxed_in": "r²SCAN+rVV10", "starting_structure": "a calculated one from the Alexandria database"}, "ground_state": {"method": "r²SCAN+rVV10", "program": "dft", "energy_above_hull_meV_per_atom": 3, "magnetic_order": "none"}, "notes_on_the_results": {"notes": ["The conductivity isn't settled, since much of the heat would pass by tunnelling between modes, which this method overestimates in a crystal of weakly bound layers, chains or molecules.", "The solution itself came to 1.47 W/(m K), as a mean over directions. That and the figures below may be far off, and count as no values. The force constants were fitted to the forces in 118 randomly displaced supercells, with Born charges found by perturbation theory with r²SCAN.", "By direction, the solution came to 1.38 W/(m K) along a, 2.36 along b and 0.66 along c. The lowest isn't settled, since much of it is tunnelling between modes, which this method overestimates across weakly bound layers or chains.", "The heat capacity is 2.07 MJ/(m³ K). In displacements as large as classical thermal motion's, the cubic forces are 18% of the harmonic ones. The strongest bonds set that figure, which says little of a loosely held atom. Over all the modes, most of which carry little heat, the phonons' widths are on average 7.5% of their frequencies. Four-phonon collisions make 20% of the scattering of those that carry the heat.", "Half of the heat is carried by phonons below 50 cm⁻¹, and nine tenths below 173, in a spectrum that reaches 330. Half is carried by free paths of over 3.3 nm, in modes that hold 3.8% of the heat capacity. Half is carried by phonons that are faster than 1.8 km/s, and half by those that live longer than 2.5 ps. These medians follow whichever modes still carry the heat, so more scattering can raise them.", "By frequency, in steps of 25 cm⁻¹ from zero, the shares of the heat are 22, 28, 16, 8, 7, 5, 5, 3 and 2%, with 4% above 225. By branch, counted from the lowest at each wavevector, the first 6 carry 19, 12, 14, 2, 3 and 3%, and the other 30 together 47%.", "These are the 8 modes with the largest shares of the heat on this mesh of 637 wavevectors, each with its number of equivalent wavevectors, its frequency, speed and lifetime, and their joint share: branch 3 at q = (0, 1/13, 0), ×2, 27 cm⁻¹, 4.0 km/s, 22 ps, 3.5%; branch 3 at q = (0, 1/13, 1/7), ×4, 30 cm⁻¹, 3.4 km/s, 16 ps, 3.0%; branch 3 at q = (1/7, 0, 0), ×2, 26 cm⁻¹, 3.3 km/s, 16 ps, 1.9%; branch 2 at q = (1/7, 1/13, 1/7), ×8, 24 cm⁻¹, 1.9 km/s, 18 ps, 1.9%; branch 1 at q = (0, 1/13, 1/7), ×4, 17 cm⁻¹, 1.8 km/s, 35 ps, 1.8%; branch 1 at q = (1/7, 0, 1/7), ×4, 15 cm⁻¹, 1.9 km/s, 29 ps, 1.8%; branch 1 at q = (0, 1/13, 0), ×2, 14 cm⁻¹, 2.0 km/s, 43 ps, 1.7%; branch 1 at q = (1/7, 0, 0), ×2, 16 cm⁻¹, 2.1 km/s, 32 ps, 1.6%. The modes nearest Γ also stand for the longer waves that the mesh misses, so their shares, and those of the lowest frequencies, depend on the mesh. The four-phonon rates are sampled at random, so the lifetime and share of a mode that is scattered mostly that way can be far off.", "It would be 23% higher without four-phonon scattering, the same with one isotope of each element, and 1% lower by relaxation times, which treat every collision as resisting the flow. Tunnelling between modes gives 24% of it, or 0.35 W/(m K), which is left out of the shares of the heat above. Our own correction for the longest sound waves, which phono3py's mesh samples poorly, gives 8% of the conductivity. In grains of 100 nm, whose walls scatter every phonon, it is 1.30 W/(m K), or 88% as much. That includes 0.35 W/(m K) of tunnelling, which was calculated again with the walls' scattering added to the modes' widths. Of the heat in those grains, tunnelling aside, half is carried below 62 cm⁻¹ and nine tenths below 181, and the lowest three branches carry 36%. Tunnelling isn't calculated again for the mean values without four-phonon scattering and with one isotope of each element, but is held at 0.35 W/(m K).", "By the fitted force constants, the lowest optical mode at Γ is 33 cm⁻¹, moving the atoms mostly along b, with 100% of its kinetic energy on Bi; and the lowest mode of the waves that double the cell, at q = (0, 0, 1/2), is 28 cm⁻¹, moving the atoms mostly along b, with 96% of its kinetic energy on Bi. Under 40 cm⁻¹ the fit can be off by tens of cm⁻¹, and can hide a weak instability. A mode can be low because its atoms are heavy, so these shares needn't show which atom is held most loosely.", "At 300 K its phonons are strongly damped. Heat then also shifts their frequencies, which is left out, and can change the value by a third or more.", "A separate calculation of its harmonic spectrum, by frozen waves, found no imaginary mode at its own wavevectors."]}, "run_times": {"this_property": ["Drawing of randomly displaced supercells: 2 s on 4 vCPUs (AMD EPYC).", "r²SCAN+rVV10 single point, 120 runs: from 5 s (48 atoms, 4 k-points) to 17 s (60 atoms, 2×2×2 k-mesh) on 16 vCPUs (AMD EPYC), summing to 20 min.", "r²SCAN+rVV10 single point, 2 runs (36 atoms, 4 k-points): 13 to 14 s each on 4 vCPUs (AMD EPYC).", "r²SCAN DFPT permittivity and Born charges with their ground state (12 atoms, 72 k-points, further k-points of its own for the field's response): 20 s on 16 vCPUs (AMD EPYC).", "phono3py and FourPhonon, phonon Boltzmann transport with three-phonon scattering and randomly sampled four-phonon processes, after a fit of force constants to given forces (12 atoms, 637 three-phonon q-points): 3.0 min on 16 vCPUs (AMD EPYC).", "Together these used 6.1 vCPU-hours."]}}